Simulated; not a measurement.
{"formula": "Ni23B6", "space_group": "Fm-3m", "property": "magnetic moments under pressure", "method": {"name": "r²SCAN, from cells of slightly less and more volume with the shape and atoms relaxed, at 0 K", "program": "dft", "known_error": "In our tests of r²SCAN on three strongly magnetic metals, the net moment's fall with pressure was within 12% of the measured one in two of them, but three times too small in YFe₂, and in 29 crystals whose d ln m/d ln V was 1 or more, another meta-GGA found no magnetic order in half, and typically differed by a factor of two in the rest."}, "notes": ["The remaining notes are on the crystal's structure and ground state.", "r²SCAN can give a metal moments that are too large, or that the real one lacks, and can choose the wrong order."], "caution": "The crystal's structure or ground state is in some doubt; see the notes after the results.", "values": {"log_moment_slope_with_log_volume": 2.21, "hydrostatic_bulk_modulus_GPa": 238}, "structure": {"cell": {"a": 10.337}, "sites": [["Ni", "4a", 0, 0, 0], ["Ni", "8c", 0.25, 0.25, 0.25], ["Ni", "32f", 0.3816, 0.3816, 0.3816], ["Ni", "48h", 0, 0.1692, 0.1692], ["B", "24e", 0.2736, 0, 0]], "relaxed_in": "r²SCAN", "starting_structure": "a calculated one from the Materials Project"}, "ground_state": {"method": "r²SCAN", "program": "dft", "energy_above_hull_meV_per_atom": 29, "magnetic_order": "antiferromagnetic"}, "notes_on_the_results": {"notes": ["With 2% less and more volume (steps of 0.02 in ln V), and the shape and atoms relaxed, in the same magnetic order, the pressure changes by +4.99 and −4.54 GPa, which is a bulk modulus of 238 GPa.", "The integral of the spin density's size, which is 0.24 μB per atom, changes by −4.39% when squeezed and by +4.43% when stretched, so d ln m/d ln V is 2.21.", "The remaining notes are on the crystal's structure and ground state.", "In its magnetic order, a distortion shifts atoms by up to 0.03 Å, which is averaged out in the structure that is given."]}, "run_times": {"this_property": ["r²SCAN relaxation in a fixed cell, 5 runs (58 atoms, 196 k-points, spin-polarised): from 2.7 min (1 step) to 5.5 min (4 steps) on 16 vCPUs (AMD EPYC), summing to 20 min."]}}